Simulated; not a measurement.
{"material": "PdGa₅ on SiGe(001)", "family": "metallic compounds on silicon and germanium", "design": {"semiconductor": "SiGe", "face": "(001)", "contact": "PdGa5"}, "name": "PdGa₅ on SiGe(001)", "semiconductor": "SiGe", "semiconductor_face": "(001)", "contact": "PdGa5", "contact_structure": "relaxed from COD 1522867", "contact_space_group": "I4/mcm", "spin": "none, so any magnetic order is left out", "terminating_element": null, "segregated_element": null, "method": "Periodic cells of alternating semiconductor and contact, each with two interfaces and its own orientation of the contact, which takes the strain. The learned potential PET-MAD chose each cell's endings and arrangement. Our DFT code then relaxed all but the semiconductor's middle in r²SCAN (PAW, 480 eV). A barrier joins r²SCAN's Fermi level to the bulk's HSE06 band edges through the electrostatic potential in that middle, with spin–orbit coupling in the valence edge. It and the interface energy are means of the cell's two interfaces. The interface energy is against the bulk semiconductor and the strained contact, whose strain energy is the learned potential's, at the chemical potentials given, which are in the middle of any range that is left free, and against the pure element for any added atoms. That with no reservoir has each cell at the potentials that favour it least, of those that the two crystals allow. A relaxation has settled once its forces are under 0.12 eV/Å and the next step promises under 0.03 eV, or once they are under 0.35 eV/Å and two steps have gained under 0.03 eV.", "check_against_measurements": {"summary": "This method failed its comparison with measurements on such contacts. Against published barriers of 12 compound contacts on Si and Ge, half of them sputtered nitrides and most with one reading, it was 0.30 eV off (root mean square). The difference between two contacts was 0.36 eV off, which is worse than the 0.26 eV of predicting none, and had the right sign in only 7 of 18 pairs that differ by 0.2 eV or more. Three of the nitrides, including the worst miss, had an amorphous layer at the interface, which the calculation lacks, but it fails without them too. SiGe and interface energies are unchecked. So these values are this method's, and aren't known to be a real contact's.", "properties": {}}, "notes": ["with one cell, the barrier is that of the arrangement found, and another search could give a different one", "every interface is clean and at 0 K; the search lets the outer 3 to 4 Å of each crystal mix, which for a reactive metal can take up most or all of the contact, as that may be only 11 Å thick", "the search is short and can miss the lowest arrangement, and the barriers have no image lowering or band bending", "the k-mesh is shifted to leave out the zone's centre, so states at a band's very edge aren't sampled; a negative barrier means that the Fermi level lies in the band, and its size is rough", "VASP supplied the band edges' small steps from the k-mesh to the true extrema, and the spin–orbit shift", "SiGe is an ordered crystal, which stands for the alloy with equal parts"], "caution": "Some of these results are doubtful; see the notes after them.", "electron_barrier_eV": 0.84, "hole_barrier_eV": 0.19, "hse06_band_gap_eV": 1.03, "interface_energy_J_per_m2": 0.67, "interface_energy_with_no_reservoir_J_per_m2": 0.77, "values_are": "means over the cells", "cells_without_a_result": 0, "barrier_standard_error_eV": 0.14, "barrier_standard_error_is": "from the 0.14 eV by which such a contact's cells usually scatter", "chemical_potentials_against_the_elements_eV": {"Si": 0.01, "Ge": 0.01, "Pd": -0.69, "Ga": -0.13}, "cells": [{"contact_face": "(001)", "contact_strains_percent": [-3.7, -3.7], "area_angstrom2": 76.9, "formula": "Ga63Ge44Pd14Si40", "electron_barrier_eV": 0.84, "hole_barrier_eV": 0.19, "interface_energy_J_per_m2": 0.67, "rough_electron_barriers_at_the_semiconductors_upper_and_lower_faces_from_the_field_in_its_middle_eV": [0.72, 0.96], "k_mesh": [4, 4, 1], "largest_force_eV_per_angstrom": 0.072, "relaxation_settled": true, "thickest_mixed_layer_angstrom": 0.0, "contact_atoms": 77, "contact_atoms_over_3.6_angstrom_from_the_semiconductors": 59, "structure_from_the_learned_potential": {"lattice_angstrom": [[3.921, 7.841, 0.0], [-7.841, 3.921, 0.0], [-3.726, 1.475, 40.538]], "species": ["Pd", "Pd", "Pd", "Pd", "Ga", "Ga", "Ga", "Ga", "Ga", "Ga", "Ga", "Ga", "Ga", "Ga", "Pd", "Ge", "Ge", "Ge", "Ge", "Si", "Si", "Si", "Si", "Si", "Ge", "Ge", "Ge", "Ge", "Ge", "Si", "Si", "Si", "Si", "Si", "Ge", "Ge", "Ge", "Ge", "Ge", "Si", "Si", "Si", "Si", "Si", "Ge", "Ge", "Ge", "Ge", "Ge", "Si", "Si", "Si", "Si", "Si", "Ge", "Ge", "Ge", "Ge", "Ge", "Si", "Si", "Si", "Si", "Si", "Ge", "Ge", "Ge", "Ge", "Ge", "Si", "Si", "Si", "Si", "Si", "Ge", "Ge", "Ge", "Ge", "Ge", "Si", "Si", "Si", "Si", "Si", "Ge", "Ge", "Ge", "Ge", "Ge", "Si", "Si", "Si", "Si", "Si", "Ge", "Ge", "Ge", "Ge", "Ge", "Ga", "Ga", "Ga", "Ga", "Ga", "Pd", "Ga", "Ga", "Ga", "Ga", "Ga", "Ga", "Ga", "Ga", "Pd", "Pd", "Pd", "Pd", "Ga", "Ga", "Ga", "Ga", "Ga", "Ga", "Ga", "Ga", "Ga", "Ga", "Ga", "Ga", "Ga", "Ga", "Ga", "Ga", "Ga", "Ga", "Ga", "Ga", "Pd", "Pd", "Pd", "Pd", "Ga", "Ga", "Ga", "Ga", "Ga", "Ga", "Ga", "Ga", "Ga", "Ga", "Ga", "Ga", "Ga", "Ga", "Ga", "Ga", "Ga", "Ga", "Ga", "Ga"], "cartesian_positions_angstrom": [[1.81, 6.377, -13.947], [-2.174, 8.286, -13.836], [-4.244, 4.392, -13.908], [-0.187, 2.357, -13.814], [-1.82, 4.193, -13.243], [-1.125, 10.184, -12.661], [1.585, 4.066, -12.87], [-3.816, 6.745, -12.579], [-0.136, 7.47, -12.275], [-4.028, 9.464, -12.552], [-6.217, 5.031, -12.472], [2.464, 8.34, -12.47], [-3.368, 3.911, -11.282], [-0.459, 3.532, -11.182], [0.022, 1.22, -10.565], [-0.047, 9.454, -10.401], [-3.922, 10.414, -10.303], [-0.034, 5.843, -10.397], [-3.877, 6.013, -10.213], [-1.838, 1.891, -9.192], [-6.004, 5.831, -9.132], [-1.981, 9.82, -9.003], [1.95, 5.936, -9.034], [-1.919, 5.937, -8.914], [1.926, 3.899, -7.714], [-1.943, 3.862, -7.682], [-5.824, 3.948, -7.624], [1.947, 7.87, -7.616], [-1.983, 7.892, -7.56], [0.001, 7.862, -6.221], [-3.88, 3.914, -6.248], [-3.979, 7.838, -6.251], [0.018, 0.0, -6.257], [-0.001, 3.914, -6.268], [-3.921, 1.96, -4.852], [-3.921, 5.881, -4.852], [-3.921, 9.802, -4.852], [0.0, 1.96, -4.852], [0.0, 5.881, -4.852], [1.96, 5.881, -3.465], [-1.96, 1.96, -3.465], [-1.96, 5.881, -3.465], [-1.96, 9.802, -3.465], [-5.881, 5.881, -3.465], [1.96, 7.841, -2.079], [-1.96, 3.921, -2.079], [-1.96, 7.841, -2.079], [-5.881, 3.921, -2.079], [1.96, 3.921, -2.079], [-3.921, 7.841, -0.693], [0.0, 0.0, -0.693], [0.0, 3.921, -0.693], [0.0, 7.841, -0.693], [-3.921, 3.921, -0.693], [-3.921, 9.802, 0.693], [0.0, 1.96, 0.693], [0.0, 5.881, 0.693], [-3.921, 1.96, 0.693], [-3.921, 5.881, 0.693], [-1.96, 5.881, 2.079], [-1.96, 9.802, 2.079], [-5.881, 5.881, 2.079], [1.96, 5.881, 2.079], [-1.96, 1.96, 2.079], [-1.96, 7.841, 3.465], [-5.881, 3.921, 3.465], [1.96, 3.921, 3.465], [1.96, 7.841, 3.465], [-1.96, 3.921, 3.465], [0.0, 3.921, 4.852], [0.0, 7.841, 4.852], [-3.921, 3.921, 4.852], [-3.921, 7.841, 4.852], [0.0, 0.0, 4.852], [0.002, 5.881, 6.244], [-3.917, 1.96, 6.242], [-3.924, 5.879, 6.242], [-3.923, 9.799, 6.244], [-0.0, 1.959, 6.242], [-1.96, 9.793, 7.63], [-1.962, 5.88, 7.631], [-5.884, 5.887, 7.636], [-1.958, 1.948, 7.637], [1.959, 5.877, 7.643], [-5.906, 3.917, 9.006], [-1.933, 3.914, 9.01], [-1.961, 7.835, 9.033], [1.934, 7.832, 9.044], [-5.856, 7.841, 9.046], [-3.921, 3.912, 10.355], [3.899, 7.842, 10.427], [-3.894, 7.88, 10.462], [-0.03, 7.787, 10.462], [0.022, 3.911, 10.437], [-0.043, 9.81, 11.76], [-3.882, 5.852, 11.761], [0.001, 1.949, 11.81], [-3.981, 9.838, 11.877], [0.054, 5.834, 11.89], [-2.006, 1.975, 13.184], [-5.838, 5.812, 13.19], [-1.994, 10.039, 13.293], [-1.942, 5.626, 13.3], [1.961, 5.9, 13.458], [-3.92, 3.889, 13.918], [-6.148, 4.246, 15.288], [-1.682, 3.55, 15.28], [2.169, 8.246, 15.16], [1.756, 3.48, 15.154], [-0.277, 9.482, 15.406], [-3.638, 6.165, 15.402], [-3.39, 9.596, 15.419], [-0.524, 6.013, 15.434], [1.963, 5.854, 15.985], [-1.953, 7.819, 16.559], [-0.0, 1.94, 16.406], [-3.912, 3.899, 16.719], [-4.131, 11.32, 17.448], [-2.07, 5.431, 17.704], [0.231, 4.299, 17.482], [-1.828, 10.199, 17.712], [-2.327, 2.098, 17.658], [-4.379, 8.027, 17.534], [-5.506, 5.762, 17.601], [0.505, 7.652, 17.484], [-3.987, 4.013, 19.126], [1.948, 5.889, 18.859], [0.033, 1.884, 18.978], [-1.883, 7.797, 19.043], [-5.474, 5.777, 20.48], [0.429, 7.661, 20.417], [-4.112, 11.335, 20.372], [-2.085, 5.45, 20.481], [0.199, 4.305, 20.346], [-1.816, 10.19, 20.446], [-2.365, 2.134, 20.404], [-4.313, 8.041, 20.343], [-3.934, 3.92, 21.609], [1.944, 5.858, 21.529], [-0.0, 1.964, 21.56], [-1.971, 7.819, 21.591], [-0.14, 9.419, 22.731], [-6.033, 7.452, 22.706], [-3.754, 6.304, 22.777], [2.139, 8.246, 22.634], [-6.301, 4.071, 22.747], [-0.39, 6.034, 22.701], [-1.557, 3.734, 22.736], [-3.526, 9.638, 22.643], [0.096, 1.977, 24.114], [-1.947, 8.003, 24.102], [-3.947, 3.98, 24.17], [2.098, 5.908, 24.11], [-1.554, 3.788, 25.478], [-3.548, 9.598, 25.619], [-0.12, 9.405, 25.525], [-6.085, 7.503, 25.538], [-3.728, 6.354, 25.53], [2.056, 8.265, 25.347], [-6.354, 3.94, 25.512], [-0.377, 6.059, 25.376]]}, "structure_relaxed_in_r2scan": {"lattice_angstrom": [[3.921, 7.841, 0.0], [-7.841, 3.921, 0.0], [-3.723, 1.495, 40.567]], "species": ["Pd", "Pd", "Pd", "Pd", "Ga", "Ga", "Ga", "Ga", "Ga", "Ga", "Ga", "Ga", "Ga", "Ga", "Pd", "Ge", "Ge", "Ge", "Ge", "Si", "Si", "Si", "Si", "Si", "Ge", "Ge", "Ge", "Ge", "Ge", "Si", "Si", "Si", "Si", "Si", "Ge", "Ge", "Ge", "Ge", "Ge", "Si", "Si", "Si", "Si", "Si", "Ge", "Ge", "Ge", "Ge", "Ge", "Si", "Si", "Si", "Si", "Si", "Ge", "Ge", "Ge", "Ge", "Ge", "Si", "Si", "Si", "Si", "Si", "Ge", "Ge", "Ge", "Ge", "Ge", "Si", "Si", "Si", "Si", "Si", "Ge", "Ge", "Ge", "Ge", "Ge", "Si", "Si", "Si", "Si", "Si", "Ge", "Ge", "Ge", "Ge", "Ge", "Si", "Si", "Si", "Si", "Si", "Ge", "Ge", "Ge", "Ge", "Ge", "Ga", "Ga", "Ga", "Ga", "Ga", "Pd", "Ga", "Ga", "Ga", "Ga", "Ga", "Ga", "Ga", "Ga", "Pd", "Pd", "Pd", "Pd", "Ga", "Ga", "Ga", "Ga", "Ga", "Ga", "Ga", "Ga", "Ga", "Ga", "Ga", "Ga", "Ga", "Ga", "Ga", "Ga", "Ga", "Ga", "Ga", "Ga", "Pd", "Pd", "Pd", "Pd", "Ga", "Ga", "Ga", "Ga", "Ga", "Ga", "Ga", "Ga", "Ga", "Ga", "Ga", "Ga", "Ga", "Ga", "Ga", "Ga", "Ga", "Ga", "Ga", "Ga"], "cartesian_positions_angstrom": [[1.807, 6.382, -13.954], [-2.161, 8.262, -13.831], [-4.248, 4.384, -13.958], [-0.187, 2.32, -13.725], [-1.893, 4.066, -13.161], [-1.198, 10.196, -12.628], [1.644, 4.041, -12.851], [-3.795, 6.747, -12.543], [-0.119, 7.527, -12.235], [-4.035, 9.453, -12.537], [-6.156, 5.033, -12.421], [2.473, 8.239, -12.37], [-3.486, 3.928, -11.267], [-0.408, 3.548, -11.185], [0.032, 1.25, -10.564], [-0.032, 9.455, -10.385], [-3.944, 10.412, -10.296], [-0.036, 5.856, -10.399], [-3.861, 6.044, -10.178], [-1.834, 1.89, -9.159], [-5.995, 5.841, -9.119], [-1.99, 9.807, -9.008], [1.942, 5.922, -9.025], [-1.896, 5.93, -8.889], [1.922, 3.897, -7.7], [-1.943, 3.857, -7.669], [-5.823, 3.946, -7.63], [1.947, 7.86, -7.612], [-1.979, 7.892, -7.556], [-0.002, 7.866, -6.215], [-3.886, 3.912, -6.241], [-3.973, 7.834, -6.248], [0.024, -0.0, -6.256], [0.003, 3.916, -6.255], [-3.921, 1.96, -4.852], [-3.921, 5.881, -4.852], [-3.921, 9.802, -4.852], [0.0, 1.96, -4.852], [0.0, 5.881, -4.852], [1.96, 5.881, -3.465], [-1.96, 1.96, -3.465], [-1.96, 5.881, -3.465], [-1.96, 9.802, -3.465], [-5.881, 5.881, -3.465], [1.96, 7.841, -2.079], [-1.96, 3.921, -2.079], [-1.96, 7.841, -2.079], [-5.881, 3.921, -2.079], [1.96, 3.921, -2.079], [-3.921, 7.841, -0.693], [0.0, 0.0, -0.693], [0.0, 3.921, -0.693], [0.0, 7.841, -0.693], [-3.921, 3.921, -0.693], [-3.921, 9.802, 0.693], [0.0, 1.96, 0.693], [0.0, 5.881, 0.693], [-3.921, 1.96, 0.693], [-3.921, 5.881, 0.693], [-1.96, 5.881, 2.079], [-1.96, 9.802, 2.079], [-5.881, 5.881, 2.079], [1.96, 5.881, 2.079], [-1.96, 1.96, 2.079], [-1.96, 7.841, 3.465], [-5.881, 3.921, 3.465], [1.96, 3.921, 3.465], [1.96, 7.841, 3.465], [-1.96, 3.921, 3.465], [0.0, 3.921, 4.852], [0.0, 7.841, 4.852], [-3.921, 3.921, 4.852], [-3.921, 7.841, 4.852], [0.0, 0.0, 4.852], [0.001, 5.882, 6.24], [-3.917, 1.961, 6.24], [-3.926, 5.881, 6.241], [-3.925, 9.801, 6.24], [-0.001, 1.96, 6.24], [-1.96, 9.793, 7.62], [-1.962, 5.888, 7.623], [-5.887, 5.889, 7.633], [-1.957, 1.952, 7.634], [1.957, 5.881, 7.637], [-5.914, 3.911, 8.991], [-1.929, 3.928, 8.997], [-1.962, 7.842, 9.025], [1.936, 7.836, 9.041], [-5.868, 7.848, 9.04], [-3.924, 3.918, 10.318], [3.899, 7.82, 10.42], [-3.898, 7.889, 10.446], [-0.033, 7.79, 10.458], [0.016, 3.938, 10.431], [-0.018, 9.832, 11.735], [-3.916, 5.851, 11.723], [0.002, 1.953, 11.752], [-3.974, 9.821, 11.887], [0.048, 5.858, 11.904], [-1.956, 1.957, 13.169], [-5.878, 5.81, 13.167], [-1.972, 10.045, 13.302], [-1.982, 5.637, 13.286], [1.965, 5.909, 13.486], [-3.881, 3.849, 13.879], [-6.156, 4.252, 15.236], [-1.645, 3.542, 15.246], [2.18, 8.234, 15.142], [1.754, 3.481, 15.121], [-0.27, 9.465, 15.376], [-3.621, 6.172, 15.348], [-3.37, 9.608, 15.417], [-0.512, 5.996, 15.399], [1.977, 5.852, 16.064], [-1.924, 7.81, 16.511], [0.021, 1.941, 16.4], [-3.904, 3.901, 16.661], [-4.124, 11.34, 17.471], [-2.057, 5.435, 17.695], [0.246, 4.307, 17.477], [-1.829, 10.209, 17.698], [-2.335, 2.075, 17.596], [-4.361, 7.999, 17.507], [-5.472, 5.728, 17.595], [0.486, 7.636, 17.536], [-3.91, 3.899, 19.088], [1.994, 5.873, 18.879], [0.016, 1.947, 18.952], [-1.962, 7.847, 19.01], [-5.454, 5.75, 20.377], [0.43, 7.64, 20.381], [-4.103, 11.342, 20.352], [-2.075, 5.458, 20.407], [0.204, 4.338, 20.305], [-1.828, 10.216, 20.426], [-2.367, 2.095, 20.383], [-4.34, 8.03, 20.336], [-3.918, 3.936, 21.587], [1.965, 5.85, 21.607], [0.014, 1.983, 21.527], [-1.964, 7.831, 21.561], [-0.147, 9.432, 22.763], [-5.998, 7.415, 22.744], [-3.726, 6.274, 22.805], [2.125, 8.253, 22.627], [-6.278, 4.089, 22.771], [-0.405, 6.028, 22.697], [-1.556, 3.756, 22.745], [-3.515, 9.665, 22.703], [0.061, 1.981, 24.1], [-1.917, 7.96, 24.102], [-3.946, 3.952, 24.214], [1.964, 5.886, 24.158], [-1.579, 3.796, 25.498], [-3.558, 9.593, 25.629], [-0.103, 9.397, 25.589], [-6.055, 7.459, 25.628], [-3.745, 6.344, 25.606], [2.077, 8.276, 25.346], [-6.355, 3.938, 25.501], [-0.407, 6.055, 25.444]]}}], "notes_on_the_results": {"notes": ["at hole barriers under 0.13 eV the Fermi level is inside r²SCAN's own valence band, whose holes may hold the barrier up", "the search could add or remove atoms at the chemical potentials given, as if from a reservoir, and the interface energy includes what that gained; had the two crystals been their only source, with pure elements left over, the same cells would give 0.77 J/m², or less if those elements reacted in turn"]}, "run_times": ["structure search with the learned potential PET-MAD (161 atoms): 908 s on 16 vCPUs (AMD EPYC).", "r²SCAN relaxation in our DFT code (161 atoms): 205 s on 16 vCPUs (AMD EPYC).", "r²SCAN single point in our DFT code (161 atoms): 427 s on 60 vCPUs (AMD EPYC)."]}